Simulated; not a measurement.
{"formula": "YCo2Si2", "space_group": "I4/mmm", "property": "Bader charges", "method": {"name": "r²SCAN, with Bader's analysis of the density", "program": "our DFT code", "known_error": "In our tests on over 100 crystals, our DFT code's and VASP's mean charges of an element differed by 0.01 e in the median, and by about 0.3 e at most, in perchlorates, where our DFT code's match a calculation with all the electrons."}, "notes": ["A Bader charge is not an oxidation state: in a salt it's usually smaller, and in an alloy it also counts how the atoms share the space.", "Our own script averages the atoms' charges, and gives any maximum of the density on a bond between two like atoms of a non-metal or metalloid to those atoms.", "Electrons between the atoms, as in an electride, count as an atom's unless the density has a maximum there."], "values": {"mean_charges_e": {"Y": 1.72, "Co": -0.65, "Si": -0.21}, "mean_basin_volumes_Å3": {"Y": 14.0, "Co": 13.8, "Si": 15.2}}, "structure": {"cell": {"a": 3.851, "c": 9.734}, "sites": [["Y", "2a", 0, 0, 0], ["Co", "4d", 0, 0.5, 0.25], ["Si", "4e", 0, 0, 0.3703]], "relaxed_in": "r²SCAN", "starting_structure": "a calculated one from the Materials Project"}, "ground_state": {"method": "r²SCAN", "program": "our DFT code", "energy_above_hull_meV_per_atom": 0, "magnetic_order": "none"}, "run_times": {"this_property": ["Our DFT code, r²SCAN single point with Bader charges (5 atoms, 1,200 k-points): 13 s on 4 vCPUs (Intel Xeon)."]}}